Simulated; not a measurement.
{"material": "amorphous As₁₀Se₉₀", "family": "infrared chalcogenide glasses", "design": {"base": "Se", "second": "As", "second_percent": 10, "third": null, "third_percent": 0, "fourth": null, "fourth_percent": 0}, "nominal_atomic_percent": {"As": 10.0, "Se": 90.0}, "method": "One cell of this glass, which learned potentials quenched from the melt and DFT then relaxed. One cell's values scatter about the glass's. The melts were cooled under a load, which was chosen to bring six trial glasses near their measured densities. So fast a quench leaves more disorder than a real glass has, and the composition may really crystallise or unmix. VASP then calculated the cells in r²SCAN+rVV10 at one k-point, without spin. A cell counts as relaxed if no force is over 0.15 eV/Å. A learned potential proposes how the ions follow a strain or a field, and directions in which it slides are pinned. That can leave one cell's modulus a fifth too high. The moduli are Voigt's averages, an upper bound. Neighbours are counted within 0.4 Å of the sum of their covalent radii but not across four-membered rings, and their means are over the atoms. The mean bond length averages each kind of bond's median. The formation energy is from the elements' crystals and molecules, whose runs had their own cutoff and k-meshes, with no correction. The electrons' responses are plain r²SCAN's. The spectrum is of independent electrons on a finer mesh, with the empty bands raised by HSE06's shift. Tauc's line is fitted where α is 100,000 to 400,000 per cm. The index is at 1550 nm, from that spectrum alone. The index leaves out the defects' absorption, below the Tauc gap or under 0.25 eV in r²SCAN. A nearly gapless cell's index can be a fifth from the others'.", "check_against_measurements": {"summary": "Against measurements on chalcogenide films and glasses, this method's mean error, and its root-mean-square error in a change, were: density 3% low and 4% (32 cases, and 1 with no value); Young's modulus 14% low and 20% (32 cases); index 7% high and 11% (18 cases); dielectric constant κ 4% high and 24% (8 cases, and 2 with no value); Tauc gap 22% low and 29% (27 cases). Over amorphous materials of all sorts, they were 1% high and 2% for 50 bond lengths, and 1% high and 13% for 53 coordination numbers. Between like materials the Tauc gap did no better than predicting no change. There were too few cases to judge dielectric constant κ. No formation energy or thermal conductivity was compared.", "properties": {"density": {"bar": "met", "least_change_taken_as_resolved": "10%"}, "Young's modulus": {"bar": "missed, with an error in a change of 20%, against a bar of 13% and 44% for predicting no change", "least_change_taken_as_resolved": "22%"}, "refractive index": {"bar": "missed, with an error in a change of 11%, against a bar of 3.5% and 22% for predicting no change", "least_change_taken_as_resolved": "13%"}, "mean bond length": {"bar": "missed, with an error in a change of 2.7% among films, against a bar of 2% and 22% for predicting no change", "least_change_taken_as_resolved": "4%"}, "mean coordination number": {"bar": "missed, with an error in a change of 13% (15% among films), against a bar of 10% and 69% for predicting no change", "least_change_taken_as_resolved": "17%"}}, "failed": {"Tauc gap, between like materials": "an error in a change of 29%, against a bar of 9% and 24% for predicting no change"}}, "atoms_in_the_cell": {"As": 10, "Se": 90}, "density_g_per_cm3": 4.155, "youngs_modulus_gpa": 11.105, "mean_coordination": 2.1, "mean_bond_length_angstrom": 2.375, "formation_energy_ev_per_atom": 0.061, "bulk_modulus_gpa": 8.479, "shear_modulus_gpa": 4.332, "failures": [], "structure_from_the_learned_potential": {"cubic_cell_side_angstrom": 14.463, "positions_angstrom": {"As": [[3.926, 1.119, 7.527], [2.902, 11.8, 10.606], [2.492, 2.331, 1.281], [8.313, 4.795, 8.769], [10.053, 13.282, 1.573], [0.088, 9.268, 7.707], [6.171, 2.512, 9.575], [13.959, 8.426, 13.87], [5.399, 11.059, 14.45], [4.937, 4.197, 13.964]], "Se": [[2.069, 14.444, 1.713], [1.038, 6.539, 5.714], [13.327, 3.124, 5.068], [4.364, 4.86, 11.711], [6.264, 13.723, 1.635], [12.085, 7.612, 12.571], [5.727, 0.598, 3.518], [1.526, 3.475, 12.49], [2.904, 9.034, 1.198], [6.216, 9.936, 8.248], [4.099, 1.94, 13.997], [10.687, 6.167, 0.591], [2.731, 5.83, 1.264], [12.895, 13.77, 11.156], [8.432, 7.41, 3.408], [10.05, 9.118, 3.749], [5.457, 9.773, 3.857], [6.005, 4.136, 6.326], [5.987, 7.761, 14.087], [5.175, 9.465, 12.671], [11.831, 4.57, 13.854], [5.623, 13.456, 5.173], [6.749, 8.073, 4.863], [12.611, 0.588, 2.442], [7.85, 10.783, 6.745], [0.5, 2.404, 14.335], [10.877, 5.271, 6.259], [13.718, 9.986, 3.128], [3.096, 11.301, 0.682], [8.696, 8.372, 11.481], [14.433, 10.466, 12.715], [5.239, 13.083, 13.141], [11.851, 6.241, 2.79], [12.021, 11.679, 6.172], [9.557, 12.635, 3.806], [8.21, 10.567, 10.813], [0.708, 10.88, 4.687], [4.303, 2.645, 5.685], [9.426, 13.512, 12.454], [4.342, 5.742, 3.094], [7.265, 3.632, 13.861], [0.412, 5.404, 11.852], [6.373, 6.224, 8.97], [0.611, 2.02, 8.016], [6.545, 1.496, 11.749], [7.86, 3.608, 4.904], [0.064, 13.06, 9.632], [14.177, 11.916, 1.697], [8.239, 0.268, 0.918], [7.603, 4.691, 1.53], [3.993, 9.895, 7.493], [13.035, 1.68, 6.887], [9.36, 6.6, 7.535], [10.209, 11.838, 11.014], [6.094, 6.476, 11.27], [10.984, 2.245, 2.158], [2.055, 14.043, 10.464], [3.079, 11.938, 8.183], [12.055, 8.615, 10.45], [9.294, 4.982, 10.981], [3.288, 8.9, 3.518], [8.778, 12.667, 7.833], [5.658, 3.869, 2.639], [13.626, 4.857, 2.476], [2.181, 14.214, 4.105], [3.585, 12.407, 4.51], [8.316, 8.179, 13.793], [3.786, 2.686, 9.396], [6.101, 0.478, 8.294], [10.629, 9.706, 1.577], [12.476, 2.904, 11.003], [12.663, 10.709, 8.205], [13.503, 7.632, 6.276], [9.762, 3.218, 6.217], [8.868, 1.066, 11.285], [9.058, 11.248, 0.756], [11.398, 4.59, 9.896], [8.463, 0.131, 6.488], [14.398, 1.809, 3.468], [10.716, 2.544, 14.322], [0.789, 6.656, 2.234], [13.944, 12.778, 5.462], [13.036, 11.699, 14.177], [11.674, 0.869, 9.944], [5.213, 12.34, 10.912], [1.42, 7.274, 12.91], [14.345, 8.242, 9.859], [10.288, 0.083, 4.973], [0.378, 4.26, 8.705], [1.954, 5.67, 7.708]]}}, "structure_relaxed_by_dft": {"cubic_cell_side_angstrom": 14.644, "positions_angstrom": {"As": [[3.897, 1.242, 7.507], [2.843, 11.921, 10.584], [2.628, 2.373, 1.38], [8.705, 4.728, 9.139], [10.176, 13.482, 1.632], [14.378, 9.513, 7.88], [6.301, 2.331, 9.579], [14.164, 8.712, 14.069], [5.505, 11.143, 14.514], [5.085, 4.217, 14.107]], "Se": [[2.025, 0.038, 1.737], [0.508, 6.684, 5.896], [13.658, 3.202, 5.288], [4.52, 4.847, 11.826], [6.399, 13.892, 1.581], [12.285, 7.794, 12.833], [5.791, 0.542, 3.482], [1.491, 3.645, 12.755], [2.987, 9.111, 1.13], [6.25, 9.916, 8.156], [4.174, 1.971, 14.213], [10.99, 6.438, 0.812], [2.827, 5.783, 1.185], [12.984, 13.955, 11.241], [8.37, 7.587, 3.033], [10.112, 9.145, 3.557], [5.455, 9.922, 3.846], [6.287, 4.1, 6.436], [6.199, 7.847, 14.251], [5.262, 9.452, 12.823], [12.013, 4.743, 14.307], [5.649, 13.551, 5.104], [6.811, 8.173, 4.661], [12.741, 0.693, 2.667], [7.854, 10.903, 6.723], [0.595, 2.569, 0.007], [11.046, 5.137, 6.354], [14.106, 10.077, 2.923], [3.188, 11.359, 0.564], [8.837, 8.511, 11.592], [14.556, 10.754, 12.88], [5.362, 13.135, 13.125], [12.262, 6.456, 2.998], [11.973, 11.429, 6.104], [9.614, 12.768, 3.833], [8.231, 10.671, 10.887], [0.627, 10.917, 4.72], [4.519, 2.75, 5.688], [9.415, 13.665, 12.605], [4.469, 5.821, 2.978], [7.396, 3.601, 14.005], [0.329, 5.603, 12.244], [6.727, 6.153, 9.156], [0.684, 2.169, 8.316], [6.521, 1.408, 11.835], [8.082, 3.492, 4.972], [14.6, 13.299, 9.662], [14.49, 12.136, 1.701], [8.36, 0.298, 0.918], [7.722, 4.722, 1.467], [4.006, 10.002, 7.457], [13.333, 1.784, 7.133], [9.556, 6.443, 7.675], [10.16, 12.037, 11.075], [6.274, 6.429, 11.43], [11.098, 2.34, 2.431], [2.02, 14.185, 10.43], [3.135, 12.058, 8.167], [12.315, 8.749, 10.684], [9.674, 5.189, 11.329], [3.333, 8.997, 3.482], [8.714, 12.777, 7.885], [5.849, 3.95, 2.707], [13.855, 4.902, 2.589], [2.146, 14.386, 4.112], [3.535, 12.564, 4.472], [8.523, 8.35, 13.92], [3.949, 2.831, 9.371], [5.947, 0.302, 8.308], [10.831, 9.946, 1.489], [12.757, 2.986, 11.311], [12.422, 10.882, 8.347], [13.243, 7.654, 6.823], [9.931, 3.076, 6.356], [8.868, 1.039, 11.495], [9.23, 11.47, 0.688], [11.772, 4.777, 10.259], [8.377, 0.048, 6.499], [14.602, 1.877, 3.6], [10.818, 2.751, 0.148], [0.898, 6.618, 2.163], [13.816, 12.675, 5.474], [13.233, 11.977, 14.416], [11.852, 1.04, 10.178], [5.196, 12.34, 10.932], [1.428, 7.55, 13.018], [14.626, 8.635, 10.099], [10.297, 14.63, 5.115], [0.519, 4.414, 9.006], [1.818, 5.822, 7.675]]}}, "run_times": ["melt and quench on a learned NEP in LAMMPS, and an anneal on PET-MAD-S 1.6, 6 runs (100 atoms): 1,064 to 1,419 s each on 4 vCPUs (AMD EPYC, Intel Xeon).", "r²SCAN+rVV10 relaxation in VASP, 6 runs (100 atoms): 663 to 2,083 s each on 16 vCPUs (AMD EPYC, Intel Xeon).", "r²SCAN response to a field in VASP, 4 runs (100 atoms): 1,435 to 2,652 s each on 16 vCPUs (AMD EPYC).", "r²SCAN+rVV10 force constants in VASP, 4 runs (100 atoms): 408 to 876 s each on 16 vCPUs (AMD EPYC, Intel Xeon).", "r²SCAN+rVV10 elastic constants in VASP, 6 runs (100 atoms): 804 to 1,569 s each on 16 vCPUs (AMD EPYC, Intel Xeon).", "HSE06 levels in VASP, 4 runs (100 atoms): 183 to 246 s each on 16 vCPUs (AMD EPYC, Intel Xeon).", "r²SCAN optical spectrum in VASP, 4 runs (100 atoms): 616 to 872 s each on 16 vCPUs (AMD EPYC)."]}